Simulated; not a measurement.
{"formula": "C13H10Cl2N2PdS", "space_group": "P-1", "property": "refractive index and optical absorption", "method": {"name": "r²SCAN+rVV10 by independent particles, moved to HSE06's gap, without excitons, local fields, phonons or spin–orbit coupling", "program": "dft", "known_error": "In our tests on three crystals of molecules or rare-gas atoms the refractive index was 6 to 9% too high, partly because their relaxed cells are denser than the measured ones."}, "notes": ["The onsets rest on HSE06's gap, which is too narrow in such crystals, and leave out excitons, which lower a real edge and so take back much of that error, or reverse it. In our two tests, that gap lay 0.3 and 0.4 eV above the measured edge of absorption.", "Coordinates of k are in the reciprocal axes of the conventional cell."], "caution": "The crystal's structure or ground state is in some doubt; see the notes after the results.", "values": {"refractive_index_at_long_wavelengths": 2.11, "electronic_permittivity": 4.46, "refractive_index_at_589_nm": 2.44, "refractive_index_at_589_nm_by_polarisation": {"at 23° from a": 1.72, "at 24° from b": 2.29, "at 39° from c": 3.09}, "birefringence_at_long_wavelengths": 0.838, "birefringence_at_589_nm": 1.378, "abbe_number": null, "onset_of_direct_absorption_at_1_per_μm_eV": 2.33, "onset_above_band_gap_eV": 0.04, "onset_of_direct_absorption_at_10_per_μm_eV": 2.54, "direct_absorption_at_589_nm_per_μm": 0, "efficiency_of_an_ideal_solar_cell_0.5_μm_thick_by_direct_absorption_percent": 15.4}, "structure": {"cell": {"a": 7.151, "b": 8.648, "c": 11.021, "alpha": 105.06, "beta": 92.83, "gamma": 96.59}, "sites": [["N", "2i", 0.2247, 0.0881, 0.0074], ["N", "2i", 0.266, 0.9444, 0.9716], ["H", "2i", 0.0844, 0.4449, 0.3623], ["H", "2i", 0.0894, 0.4602, 0.8413], ["H", "2i", 0.1406, 0.3704, 0.135], ["H", "2i", 0.179, 0.9699, 0.3845], ["H", "2i", 0.2311, 0.3703, 0.9359], ["H", "2i", 0.2623, 0.0942, 0.7865], ["H", "2i", 0.2902, 0.3665, 0.7809], ["H", "2i", 0.3322, 0.9744, 0.5664], ["H", "2i", 0.41, 0.6951, 0.5019], ["H", "2i", 0.4378, 0.5394, 0.6615], ["Pd", "2i", 0.2784, 0.8125, 0.0935], ["C", "2i", 0.1151, 0.325, 0.3159], ["C", "2i", 0.1286, 0.2104, 0.3831], ["C", "2i", 0.1446, 0.2826, 0.1891], ["C", "2i", 0.1706, 0.055, 0.3284], ["C", "2i", 0.1882, 0.1281, 0.1323], ["C", "2i", 0.2019, 0.012, 0.2022], ["C", "2i", 0.2313, 0.4362, 0.8639], ["C", "2i", 0.3006, 0.9734, 0.7576], ["C", "2i", 0.3087, 0.884, 0.8464], ["C", "2i", 0.3379, 0.9047, 0.6349], ["C", "2i", 0.3594, 0.7273, 0.8113], ["C", "2i", 0.3829, 0.7475, 0.599], ["C", "2i", 0.3961, 0.6595, 0.6874], ["S", "2i", 0.3909, 0.6212, 0.9278], ["Cl", "2i", 0.0928, 0.2624, 0.5424], ["Cl", "2i", 0.3049, 0.6844, 0.2515]], "relaxed_in": "r²SCAN+rVV10", "starting_structure": "a measured one from the Crystallography Open Database"}, "ground_state": {"method": "r²SCAN+rVV10", "program": "dft", "energy_above_hull_meV_per_atom": 346, "magnetic_order": "none"}, "notes_on_the_results": {"notes": ["Every transition is moved up by 0.71 eV, which makes the least direct gap 2.33 eV, as in HSE06. The band gap in HSE06 is 2.29 eV, and without phonons nothing is absorbed between the two.", "The transition across r²SCAN+rVV10's least direct gap, at the zone-boundary point k = (0, 0.5, 0), is weak: its Kane energy 2|p|²/m is 0.12 eV, as a mean over polarisations. The first transition at that point whose mean Kane energy is 1 eV or more lies 0.46 eV higher.", "Some polarisation reaches 1 per μm at 2.33 eV, and at 2.57 eV all of them do, a spread of 0.24 eV. The first polarisation lies at 30° from c and the last at 45° from a, 81° apart.", "Up to 9 eV, the mean ε₂, smoothed by 0.1 eV, has peaks of 5.6 at 2.7 eV, 3.4 at 3.4 eV, 5.8 at 5.7 eV and 2.6 at 7.1 eV.", "The mean index rises by 1.0815 from 656 to 486 nm, for an Abbe number of 1.3, which doesn't count, since the crystal absorbs at or near those wavelengths.", "Sunlight (AM1.5G) offers 9.1 mA/cm² above the band gap of 2.29 eV, of which a film 500 nm thick on a mirror, with no reflection at its front, absorbs 8.4. With only the radiative loss of a perfect absorber with that gap, a film's efficiency would be 15.4%.", "The remaining notes are on the crystal's structure and ground state.", "In our tests on crystals of molecules, so narrow a gap in r²SCAN+rVV10 was typically 25 to 40% narrower than HSE06's."]}, "run_times": {"this_property": ["HSE06 single point with band energies (58 atoms, 18 k-points, bands at 8 k-points): 98 s on 32 vCPUs (Intel Xeon).", "r²SCAN+rVV10 single point with independent-particle optics (58 atoms, 36 k-points, 270 bands, k·p interpolation between the k-points): 84 s on 16 vCPUs (Intel Xeon).", "r²SCAN+rVV10 single point with independent-particle optics (58 atoms, 36 k-points, 1 k-point for the optics, 87 empty bands): 52 s on 16 vCPUs (Intel Xeon).", "Together these used 89 vCPU-minutes."]}}